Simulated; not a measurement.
{"formula": "C14H10Br2Cu2N4", "space_group": "P2_1/c", "property": "electric field gradients and quadrupole couplings", "method": {"name": "r²SCAN+rVV10", "program": "dft", "known_error": "In our tests on 74 crystals, 83 quadrupole couplings of various elements lay typically 10% from the measured ones, and within 25% four times in five, though small ones can be far off."}, "notes": ["The gradients are for atoms at rest. Vzz is the tensor's principal value of largest size. A coupling is the size of eQVzz/h, for the isotope's tabulated quadrupole moment Q (Stone, IAEA, INDC(NDS)-0833, 2021). A site's number counts its element's sites in the structure's order.", "Our tests had no ²H, and no ¹⁴N in a molecule. Where water or a CH₃, NH₃ or NH₄ group turns, a measured coupling is an average, and can be far smaller.", "The remaining notes are on the crystal's structure and ground state.", "r²SCAN binds monovalent Cu in halides too weakly against divalent Cu and the metal, by 0.3 to 0.5 eV for each Cu atom in our tests against measurement. So it makes the real CuCl, CuBr and CuI unstable, and halides with less Cu too stable.", "r²SCAN+rVV10 puts Cu's and Ag's filled d levels too high, so such a compound's gap is typically 0.6 to 1.1 eV too narrow, and can close."], "caution": "Some of these results are doubtful; see the notes after them.", "values": {"sites": {"Cu": {"Vzz_1e21_V_per_m2": 4.49, "asymmetry": 0.76, "Vzz_axis": "at 73° to its shortest bond (to N)", "isotope": "63Cu", "quadrupole_coupling_size_MHz": 23.9, "highest_NQR_line_MHz": 13.1}, "C1": {"Vzz_1e21_V_per_m2": 2.69, "asymmetry": 0.87}, "C2": {"Vzz_1e21_V_per_m2": 2.79, "asymmetry": 0.76}, "C3": {"Vzz_1e21_V_per_m2": 3.05, "asymmetry": 0.05}, "C4": {"Vzz_1e21_V_per_m2": 3.25, "asymmetry": 0.15}, "C5": {"Vzz_1e21_V_per_m2": 2.49, "asymmetry": 0.54}, "C6": {"Vzz_1e21_V_per_m2": 3.12, "asymmetry": 0.13}, "C7": {"Vzz_1e21_V_per_m2": 3.12, "asymmetry": 0.16}, "N1": {"Vzz_1e21_V_per_m2": -7.55, "asymmetry": 0.5, "isotope": "14N", "quadrupole_coupling_size_MHz": 3.73, "highest_NQR_line_MHz": 3.26}, "N2": {"Vzz_1e21_V_per_m2": -8.08, "asymmetry": 0.36, "isotope": "14N", "quadrupole_coupling_size_MHz": 3.99, "highest_NQR_line_MHz": 3.36}, "H1": {"Vzz_1e21_V_per_m2": 2.82, "asymmetry": 0.07, "isotope": "2H", "quadrupole_coupling_size_MHz": 0.195, "highest_NQR_line_MHz": 0.15}, "H2": {"Vzz_1e21_V_per_m2": 2.77, "asymmetry": 0.09, "isotope": "2H", "quadrupole_coupling_size_MHz": 0.192, "highest_NQR_line_MHz": 0.148}, "H3": {"Vzz_1e21_V_per_m2": 2.8, "asymmetry": 0.06, "isotope": "2H", "quadrupole_coupling_size_MHz": 0.194, "highest_NQR_line_MHz": 0.148}, "H4": {"Vzz_1e21_V_per_m2": 2.8, "asymmetry": 0.07, "isotope": "2H", "quadrupole_coupling_size_MHz": 0.193, "highest_NQR_line_MHz": 0.148}, "H5": {"Vzz_1e21_V_per_m2": 2.77, "asymmetry": 0.07, "isotope": "2H", "quadrupole_coupling_size_MHz": 0.191, "highest_NQR_line_MHz": 0.147}, "Br": {"Vzz_1e21_V_per_m2": -12.1, "asymmetry": 0.46, "isotope": "79Br", "quadrupole_coupling_size_MHz": 90.0, "highest_NQR_line_MHz": 46.6}}}, "structure": {"cell": {"a": 7.016, "b": 17.847, "c": 6.548, "beta": 117.28}, "sites": [["Cu", "4e", 0.1579, 0.2337, 0.052], ["C", "4e", 0.0613, 0.5968, 0.6789], ["C", "4e", 0.1309, 0.6447, 0.0898], ["C", "4e", 0.1833, 0.5516, 0.8646], ["C", "4e", 0.2275, 0.577, 0.0834], ["C", "4e", 0.3666, 0.5379, 0.2961], ["C", "4e", 0.3892, 0.0401, 0.7979], ["C", "4e", 0.48, 0.5777, 0.5017], ["N", "4e", -0.022, 0.6627, 0.6962], ["N", "4e", 0.0087, 0.6851, 0.9054], ["H", "4e", 0.0272, 0.5816, 0.505], ["H", "4e", 0.1488, 0.6683, 0.2503], ["H", "4e", 0.2503, 0.4998, 0.8392], ["H", "4e", 0.302, 0.0723, 0.6421], ["H", "4e", 0.473, 0.6384, 0.5051], ["Br", "4e", 0.3941, 0.1902, 0.4345]], "relaxed_in": "r²SCAN+rVV10", "starting_structure": "a measured one from the Crystallography Open Database"}, "ground_state": {"method": "r²SCAN+rVV10", "program": "dft", "energy_above_hull_meV_per_atom": 285, "magnetic_order": "none"}, "notes_on_the_results": {"notes": ["By Löwdin's projections, Cu's d orbitals hold 9.70 electrons, and dxy + dx²−y² − (dxz + dyz)/2 − dz² is −0.01, with z along the axis of Vzz. These counts move charge from anions to cations, so they compare only between sites with like neighbours, and to about 0.03 electron. A positive imbalance makes Vzz more positive, but uneven p orbitals, which aren't counted, often outweigh it.", "Where the asymmetry is near 1, Vzz's sign and axis say little.", "The remaining notes are on the crystal's structure and ground state.", "Its volume ends 6% smaller than in the measured structure from which it began. The calculation leaves out thermal and zero-point expansion."]}, "run_times": {"this_property": ["r²SCAN+rVV10 single point with electric field gradients (64 atoms, 72 k-points): 63 s on 16 vCPUs (Intel Xeon).", "r²SCAN+rVV10 single point (64 atoms, 72 k-points): 77 s on 16 vCPUs (Intel Xeon).", "Together these used 37 vCPU-minutes."]}}